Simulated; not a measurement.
{"formula": "WMo3B4", "space_group": "Amm2", "property": "optical response and colour of a metal", "method": {"name": "r²SCAN", "program": "dft", "known_error": "In our tests on 21 metals, its reflectance near 633 nm missed the measured one by 4 percentage points in the median, but by 19 to 28 in copper, TiN and AuAl₂, and in an earlier test by 38 in VN."}, "notes": ["The spectrum is that of independent particles, without local fields or spin–orbit coupling. The free electrons' damping isn't calculated, but taken as 0.1 eV. The transitions between bands are smeared by 0.1 eV, and their lifetimes, which would smooth peaks and dips, are left out.", "A reflectance is a flat surface's at normal incidence, and the colour is that of its mirror reflection in daylight. They and ε are means over polarisations. The film is free-standing and has that mean ε, and the sunlight is AM1.5G. The sphere is far smaller than the wavelength, and a value for a range is a mean over photon energy.", "The lowest plasmon is taken as the first energy at which ε₁ rises through zero with an ε₂ under 2, or under 5 if that zero is sharp."], "structure": {"cell": {"a": 6.174, "b": 3.15, "c": 8.483}, "sites": [["W", "2a", 0, 0, 0], ["Mo", "2b", 0.5, 0, 0.0002], ["Mo", "4c", 0.2498, 0, 0.7113], ["B", "2a", 0, 0, 0.2952], ["B", "2b", 0.5, 0, 0.2966], ["B", "4c", 0.2498, 0, 0.4163]], "relaxed_in": "r²SCAN", "starting_structure": "a calculated one, made by putting other elements into a structure from the Materials Project or the Crystallography Open Database and relaxing it with the learned potential PET-OMat"}, "values": {"unscreened_plasma_energy_of_free_electrons_eV": 6.51, "least_unscreened_plasma_energy_over_polarisations_eV": 6.0, "polarisation_of_plasmon_and_onset": "along a", "lowest_plasmon_eV": null, "interband_onset_eV": null, "reflectance_percent": {"450 nm": 55, "550 nm": 57, "633 nm": 65, "650 nm": 66}, "permittivity_at_633_nm": {"ε1": -9.8, "ε2": 20}, "interband_ε2": {"0.5 eV": 41, "0.75 eV": 38, "1 eV": 39, "1.25 eV": 29, "1.5 eV": 41, "2 eV": 19, "3 eV": 12, "5 eV": 18}, "plasmonic_quality_−ε1/ε2_at_633_nm": 0.48, "colour_CIELAB": {"L*": 81, "a*": 3, "b*": 4, "C*": 5}, "sunlight_absorbed_by_an_opaque_piece_percent": 34, "daylight_through_a_10_nm_film_percent": 23, "width_of_hyperbolic_range_eV": 0.0, "absorption_of_a_small_sphere_in_water_um2_per_um3": {"400 to 700 nm": 16, "700 to 1350 nm": 3.6}, "mean_interband_ε2_from_800_to_2500_nm": 37}, "ground_state": {"method": "r²SCAN", "program": "dft", "energy_above_hull_meV_per_atom": 12, "magnetic_order": "none"}, "notes_on_the_results": {"notes": ["The free electrons' plasma energy is 6.51 eV (7.1 along a, 6.0 along b and 6.3 along c). The plasmon is given for light polarised along a, where the crystal conducts best. That polarisation's ε₁ first rises through zero at 3.28 eV, but with an ε₂ of 7.3 that is too damped to count as a plasmon. That polarisation has no plasmon up to 24 eV.", "Up to 8 eV, the mean ε₂ of the transitions between bands has local peaks of 41 at 1.5 eV and 18 at 5.1 eV. For light polarised along a, the ε₂ of the transitions between bands is already over 1 at 0.3 eV, the lowest energy that is looked at, so no onset is given.", "At 633 nm, depending on the polarisation, it reflects 68% along a, 66% along b and 61% along c, a contrast of 7 points.", "Between 0.5 and 5 eV, a small sphere of it in water absorbs with its most prominent peak at 3.16 eV, where its cross-section for each volume is 29 μm² per μm³ and ε is −1.4 + 7.6i for the polarisation that absorbs most. The sphere's plasmon needs ε₁ near −3.5 and a small ε₂.", "From 4.98 eV to 5.60 eV, ε₁ is negative for one polarisation and positive for another, and that is the widest of several such stretches. But to count as hyperbolic it has to be larger in size than ε₂ in both, and no such range is 0.05 eV wide. Within that stretch it comes nearest at 5.16 eV, where ε is 3.1 + 17i along a, −3.3 + 18i along b and 3.3 + 18i along c.", "The remaining notes are on the crystal's structure and ground state.", "The crystal lies 12 meV per atom above another structure of this formula, one from OQMD in space group Imm2."]}, "run_times": {"this_property": ["r²SCAN single point with independent-particle optics (8 atoms, 750 k-points, 87 bands, k·p interpolation between the k-points): 98 s on 4 vCPUs (AMD EPYC)."]}}